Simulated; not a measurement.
{"formula": "TaRhSi", "space_group": "P2_1/m", "property": "electric field gradients and quadrupole couplings", "method": {"name": "r²SCAN", "program": "dft", "known_error": "In our tests on 74 crystals, 83 quadrupole couplings of various elements lay typically 10% from the measured ones, and within 25% four times in five, though small ones can be far off."}, "notes": ["The gradients are for atoms at rest. Vzz is the tensor's principal value of largest size. A coupling is the size of eQVzz/h, for the isotope's tabulated quadrupole moment Q (Stone, IAEA, INDC(NDS)-0833, 2021). A site's number counts its element's sites in the structure's order.", "Spin–orbit coupling is left out, which can move the gradients at and beside Ta. In our tests it moved some heavy elements' by next to nothing, and Bi's in Bi₂Se₃ by over half."], "caution": "Some of these results are doubtful; see the notes after them.", "structure": {"cell": {"a": 6.388, "b": 3.75, "c": 10.929, "beta": 90.41}, "sites": [["Ta", "2e", 0.0184, 0.25, 0.2086], ["Ta", "2e", 0.5292, 0.25, 0.1162], ["Ta", "2e", 0.6493, 0.25, 0.4239], ["Rh", "2e", 0.0135, 0.25, 0.5928], ["Rh", "2e", 0.1455, 0.25, 0.9584], ["Rh", "2e", 0.6343, 0.25, 0.7065], ["Si", "2e", 0.2357, 0.25, 0.4161], ["Si", "2e", 0.2723, 0.25, 0.75], ["Si", "2e", 0.7622, 0.25, 0.9149]], "relaxed_in": "r²SCAN", "starting_structure": "a calculated one from the Alexandria database"}, "values": {"sites": {"Ta1": {"Vzz_1e21_V_per_m2": -10.5, "asymmetry": 0.13, "Vzz_axis": "along c", "isotope": "181Ta", "quadrupole_coupling_size_MHz": 804, "highest_NQR_line_MHz": 172}, "Ta2": {"Vzz_1e21_V_per_m2": -6.28, "asymmetry": 0.96, "Vzz_axis": "at 51° to its shortest bond (to Si)", "isotope": "181Ta", "quadrupole_coupling_size_MHz": 482, "highest_NQR_line_MHz": 93.0}, "Ta3": {"Vzz_1e21_V_per_m2": -10.1, "asymmetry": 0.05, "Vzz_axis": "at 12° to its shortest bond (to Si)", "isotope": "181Ta", "quadrupole_coupling_size_MHz": 777, "highest_NQR_line_MHz": 166}, "Rh1": {"Vzz_1e21_V_per_m2": 3.45, "asymmetry": 0.01}, "Rh2": {"Vzz_1e21_V_per_m2": 1.92, "asymmetry": 0.59}, "Rh3": {"Vzz_1e21_V_per_m2": 2.1, "asymmetry": 0.8}, "Si1": {"Vzz_1e21_V_per_m2": 0.95, "asymmetry": 0.9}, "Si2": {"Vzz_1e21_V_per_m2": -0.71, "asymmetry": 0.01}, "Si3": {"Vzz_1e21_V_per_m2": -1.12, "asymmetry": 0.69}}}, "ground_state": {"method": "r²SCAN", "program": "dft", "energy_above_hull_meV_per_atom": 38, "magnetic_order": "none"}, "notes_on_the_results": {"notes": ["By Löwdin's projections, Ta1's d orbitals hold 4.06 electrons, and dxy + dx²−y² − (dxz + dyz)/2 − dz² is +0.07, with z along the axis of Vzz; Ta2's d orbitals hold 4.08 electrons, and dxy + dx²−y² − (dxz + dyz)/2 − dz² is −0.12, with z along the axis of Vzz; Ta3's d orbitals hold 4.05 electrons, and dxy + dx²−y² − (dxz + dyz)/2 − dz² is +0.03, with z along the axis of Vzz. These counts move charge from anions to cations, so they compare only between sites with like neighbours, and to about 0.03 electron. A positive imbalance makes Vzz more positive, but uneven p orbitals, which aren't counted, often outweigh it.", "At Rh1, Rh2, Rh3, Si1, Si2 and Si3, a coarser mesh of k-points may change the gradient by up to a quarter, or by 0.04 × 10²¹ V/m² where it is small.", "Where the asymmetry is near 1, Vzz's sign and axis say little.", "The remaining notes are on the crystal's structure and ground state.", "The crystal lies 38 meV per atom above another structure of this formula, a measured one (COD 1522285) in space group Pnma."]}, "run_times": {"this_property": ["r²SCAN single point with electric field gradients, 2 runs (18 atoms): 23 s (336 k-points) and 28 s (672 k-points) on 16 vCPUs (Intel Xeon).", "r²SCAN single point (18 atoms, 336 k-points): 24 s on 16 vCPUs (Intel Xeon).", "Together these used 20 vCPU-minutes."]}}